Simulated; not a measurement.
{"formula": "PtAuGe3", "space_group": "C2/m", "property": "orbital make-up of the electronic states", "method": {"name": "r²SCAN, with Löwdin's projections of the states", "program": "our DFT code", "known_error": "In our tests on 61 crystals, our DFT code and VASP agreed within 0.05 eV on a centre and 1 point on a share nine times in ten, but another choice of orbitals often changes a share by 10 to 60% of itself, and typically moves a centre by 0.1 eV, or by 0.3 for an early metal's d and 0.7 for a metal's p."}, "notes": ["Our DFT code projects the states on free atoms' orbitals, made orthogonal by Löwdin's method, and our own script averages over energy, so counts and shares are approximate.", "A shell's centre is the mean energy of the middle 80% of its filled states, over all its element's atoms, and its marks are the means around their 10% and 90% points. Its count includes its share of the bonds, so a formally empty shell has one too.", "Energies are from the Fermi level, and states are counted down to −12 eV, or −17 for Ge 4s and Ge 4p. A shell may have gaps between its marks, so its centre is a mean and needn't be a level. Weight in a distant band can pull a mark far out, and the centre too.", "Densities of states are of both spins, and are converged to about 5%, except beside narrow peaks and in dips. Those at the Fermi level are averaged over about 0.1 eV, so beside a steep edge they take in its tail.", "The rest of the states lies in shells that aren't named, such as most elements' outer s, or in no orbital, as between the atoms. Most metals' empty p shells aren't projected on, so their neighbours' counts and shares take in part of that weight.", "These states are calculated without spin–orbit coupling, which would split Au 5d and Pt 5d."], "values": {"filled_shells": {"Pt 5d": {"electrons_per_atom": 8.9, "centre_eV": -4.15, "lower_mark_eV": -6.5, "upper_mark_eV": -2.3}, "Au 5d": {"electrons_per_atom": 9.5, "centre_eV": -5.19, "lower_mark_eV": -6.5, "upper_mark_eV": -3.6}, "Ge 4s": {"electrons_per_atom": 1.6, "centre_eV": -8.46, "lower_mark_eV": -11.0, "upper_mark_eV": -2.5}, "Ge 4p": {"electrons_per_atom": 2.6, "centre_eV": -3.52, "lower_mark_eV": -7.7, "upper_mark_eV": -0.6}}, "states_at_the_fermi_level_per_eV_per_atom": 0.35, "mean_states_per_eV_per_atom_in_ranges_from_the_fermi_level": {"−1.5 to 0 eV": 0.42, "−0.3 to 0 eV": 0.38, "0 to 0.3 eV": 0.33, "0 to 1.5 eV": 0.33}, "shares_at_the_fermi_level_percent": {"Ge 4p": 71, "Pt 5d": 9, "Ge 4s": 7, "Au 5d": 5, "the rest": 8}, "states_at_the_fermi_level_per_eV_per_atom_of_its_element": {"Pt 5d": 0.16, "Au 5d": 0.095, "Ge 4s": 0.041, "Ge 4p": 0.42}}, "structure": {"cell": {"a": 12.724, "b": 3.716, "c": 8.169, "beta": 97.1}, "sites": [["Pt", "4i", 0.1487, 0, 0.3229], ["Au", "4i", 0.3433, 0, 0.1634], ["Ge", "4i", 0.0997, 0, 0.0215], ["Ge", "4i", 0.2103, 0, 0.6284], ["Ge", "4i", 0.4751, 0, 0.6454]], "relaxed_in": "r²SCAN", "starting_structure": "a calculated one from the Alexandria database"}, "ground_state": {"method": "r²SCAN", "program": "our DFT code", "energy_above_hull_meV_per_atom": 68, "magnetic_order": "none"}, "notes_on_the_results": {"notes": ["Within 1.5 eV of the Fermi level the density of states, per eV and atom and averaged over about 0.1 eV, is highest (0.49) at −1.00 eV. Within 1.5 eV of the Fermi level it is lowest (0.30) at +1.45 eV."]}, "run_times": {"this_property": ["Our DFT code, r²SCAN single point with density of states (10 atoms, 500 k-points, 2,592-point k-mesh for the density of states): 55 s on 16 vCPUs (AMD EPYC)."]}}